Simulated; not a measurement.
{"formula": "Ba8Sb4OF2", "space_group": "I4/mmm", "property": "Mössbauer parameters", "of": {"nucleus": "121Sb"}, "method": {"name": "r²SCAN+rVV10", "program": "dft", "known_error": "In our tests its isomer shifts missed 16 measured ones by 0.5 mm/s on average, and its quadrupole couplings missed 83 measured ones of various elements, three of them Sb's, by 10% in the median."}, "notes": ["The parameters are for atoms at rest. Velocities are for the γ ray of 37.13 keV. The coupling is eQVzz, for the ground level's tabulated quadrupole moment Q of −543 mb (Stone, IAEA, INDC(NDS)-0833, 2021). A site's number counts its element's sites in the structure's order.", "The isomer shift is against InSb, from the density at the nucleus by a straight line that is fitted to the measured shifts of 16 sites. In our tests that line put InSb itself at +0.47 mm/s, and not at zero. How well it ranks similar crystals hasn't been tested.", "Spin–orbit coupling is left out, which can move the gradients at and beside Sb. In our tests it moved some heavy elements' by next to nothing, and Bi's in Bi₂Se₃ by over half.", "The remaining notes are on the crystal's structure and ground state.", "Without spin–orbit coupling, a narrow gap in r²SCAN+rVV10 of a compound of Sb, Te, Hg or Tl can be too wide as well as too narrow.", "With spin–orbit coupling a gap in r²SCAN+rVV10 is usually too narrow, so it needn't be nearer the real one than the gap without."], "structure": {"cell": {"a": 5.191, "c": 37.855}, "sites": [["Ba", "4c", 0, 0.5, 0], ["Ba", "4d", 0, 0.5, 0.25], ["Ba", "4e", 0, 0, 0.0841], ["Ba", "4e", 0, 0, 0.3411], ["Sb", "4e", 0, 0, 0.179], ["Sb", "4e", 0, 0, 0.4333], ["O", "2a", 0, 0, 0], ["F", "4e", 0, 0, 0.2718]], "relaxed_in": "r²SCAN+rVV10", "starting_structure": "a calculated one, made by putting other elements into a structure from the Materials Project or the Crystallography Open Database and relaxing it with the learned potential PET-OMat"}, "values": {"sites": {"Sb1": {"isomer_shift_mm_per_s": 1.32, "quadrupole_coupling_mm_per_s": 1.92, "Vzz_1e21_V_per_m2": -4.38, "asymmetry": 0, "Vzz_axis": "along c (along its bonds to Ba and F)"}, "Sb2": {"isomer_shift_mm_per_s": 1.31, "quadrupole_coupling_mm_per_s": 2.04, "Vzz_1e21_V_per_m2": -4.64, "asymmetry": 0, "Vzz_axis": "along c (towards a neighbouring Ba)"}}, "mean_isomer_shift_mm_per_s": 1.32}, "ground_state": {"method": "r²SCAN+rVV10", "program": "dft", "energy_above_hull_meV_per_atom": 7, "magnetic_order": "none"}, "notes_on_the_results": {"notes": ["By Löwdin's projections, Sb1's valence shell holds 1.55 s and 4.05 p electrons, of which the p orbital along the axis of Vzz holds 1.36 electrons, and the two across it 1.34 each on average; Sb2's valence shell holds 1.52 s and 4.02 p electrons, of which the p orbital along the axis of Vzz holds 1.35 electrons, and the two across it 1.33 each on average. These counts move charge from anions to cations, so they compare only between sites with like neighbours, and to about 0.03 electron. In our tests an imbalance of under 0.2 electron followed the gradient poorly. In a few test crystals an s electron was worth about −19 mm/s of shift, and a p electron +1."]}, "run_times": {"this_property": ["r²SCAN+rVV10 single point with electric field gradients (15 atoms, 81 k-points): 84 s on 4 vCPUs (Intel Xeon).", "r²SCAN+rVV10 single point (15 atoms, 81 k-points): 38 s on 4 vCPUs (AMD EPYC).", "Together these used 8.1 vCPU-minutes."]}}